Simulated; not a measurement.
{"formula": "SrFe3(CO3)4", "space_group": "R3", "property": "magnetic ordering temperature, exchange couplings and magnons", "method": {"name": "r²SCAN+U (U = 2.5 eV on Fe) fit to collinear orders' energies, with a classical Monte Carlo", "program": "The DFT code and UppASD 6.0.2", "known_error": "On oxides and fluorides with a U it was mostly too low, and came within a quarter of the measured ordering temperature for 7 of 9 in our first test but only 1 of 11 in a second, where it gave 0.1 to 2 times the measured one, and it was far too high for a ferromagnetic iodide."}, "notes": ["These values belong to the calculated collinear order, which may well not be the real one, and another order would have others.", "The couplings are from the energies of collinear orders, with the relaxed crystal held. 57 runs were made, in cells of up to 80 atoms. The k-meshes have 12 to 27 points.", "The model leaves out anisotropy, which can hold a collinear order against a small gain.", "The Curie–Weiss temperature is much rougher than an ordering temperature, and can have the wrong sign where couplings compete.", "A coupling's neighbours are the number of such pairs that an atom of its first site has, on average.", "With the same couplings, quantum spins S would have mean-field and Curie–Weiss temperatures (S + 1)/S times as large as these classical ones.", "With a U the couplings and magnons may still be too strong. Classical spins order too low, which can hide that in the temperature.", "The remaining notes are on the crystal's structure and ground state.", "In our tests on oxides, the gap in r²SCAN with a U missed measured ones by 0.5 eV on average, and was about as often too wide as too narrow.", "r²SCAN+U can choose the wrong magnetic order, or give one to a crystal that really has none.", "With a U, an order of the d orbitals can distort a crystal far more than it really does."], "caution": "Some of these results are doubtful; see the notes after them.", "structure": {"cell": {"a": 9.673, "c": 8.084}, "sites": [["Sr", "3a", 0, 0, 0], ["Fe", "9b", 0.008, 0.5469, 0.0236], ["C", "3a", 0, 0, 0.527], ["C", "9b", 0.1232, 0.3361, 0.8605], ["O", "9b", 0.0017, 0.1934, 0.206], ["O", "9b", 0.016, 0.5959, 0.5452], ["O", "9b", 0.1219, 0.4435, 0.5], ["O", "9b", 0.134, 0.1323, 0.5274]], "relaxed_in": "r²SCAN+U (U = 2.5 eV on Fe)", "starting_structure": "a calculated one from the Alexandria database"}, "values": {"neel_temperature_K": null, "mean_field_temperature_K": null, "curie_weiss_temperature_K": -8.2, "model_keeps_the_order": false, "magnon_bandwidth_meV": null, "mean_spins_with_what_they_induce_μB": {"Fe": 4.0}, "chief_couplings": [{"pair": "Fe–Fe", "distance_Å": 3.4, "neighbours": 2, "spins": "parallel", "J_meV": 0.89}, {"pair": "Fe–Fe", "distance_Å": 4.43, "neighbours": 2, "spins": "67% opposed", "J_meV": -0.35}, {"pair": "Fe–Fe", "distance_Å": 4.77, "neighbours": 2, "spins": "67% opposed", "J_meV": -0.5}, {"pair": "Fe–Fe", "distance_Å": 5.01, "neighbours": 2, "spins": "67% opposed", "J_meV": -0.13}, {"pair": "Fe–Fe", "distance_Å": 6.2, "neighbours": 2, "spins": "67% opposed", "J_meV": -0.66}, {"pair": "Fe–Fe", "distance_Å": 6.2, "neighbours": 4, "spins": "67% opposed", "J_meV": -0.16}]}, "ground_state": {"method": "r²SCAN+U", "program": "dft", "energy_above_hull_meV_per_atom": 27, "magnetic_order": "antiferromagnetic"}, "notes_on_the_results": {"notes": ["They are fitted to E = −Σ J e·e over pairs of unit vectors, so a positive J favours parallel spins. There are 33 couplings, out to 7.4 Å, which take in those of longer bonds. Of the couplings, 12 are too small to tell from none, and taken as none. The fit misses the energies by 0.01 meV per spin, where those energies span 2.7 meV per spin.", "All of one atom's couplings add up to: Fe +3.09 meV. In such a sum each counts as positive where it favours this order. In the model, parallel spins lie 2.6 meV per spin above this order, with the structure held.", "Cooled in UppASD, the model ends in a spiral or canted state, 0.42 meV per spin below this order. That gain is 21.3% of the cooled state's energy. In that state the Fe–Fe pairs at 4.77 Å that are parallel in this order have a mean cosine of −0.46, and the Fe–Fe pairs at 6.20 Å that are parallel in this order have a mean cosine of −0.71.", "In a classical Monte Carlo (UppASD) the cooled state orders at 9.4 K, against 15 K in mean field. Since that state isn't the collinear order that was calculated, neither of its temperatures is given as a value.", "The remaining notes are on the crystal's structure and ground state.", "The crystal's relaxation began in space group R32 with 20 atoms in the primitive cell, and didn't keep that symmetry."]}, "run_times": {"this_property": ["r²SCAN+U single point, 57 runs (spin-polarised): from 38 s (40 atoms, 24 k-points) to 7.4 min (80 atoms, 3×3×3 k-mesh) on 16 vCPUs, summing to 2.0 h.", "UppASD, classical Heisenberg Monte Carlo temperature scan with the model's ground state (6 spins and 42 couplings per cell, supercells of some thousands of spins): 34 s on 16 vCPUs (Intel Xeon).", "Together these used 32 vCPU-hours."]}}